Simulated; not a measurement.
{"formula": "KMo2SbO8", "space_group": "P-1", "property": "relaxed structure and formation energy", "method": {"name": "r²SCAN", "program": "dft", "known_error": "On oxides and halides in our tests, it missed measured formation enthalpies by 0.07 eV per atom and volumes by 1% on average. Its competing phases and elements may have used any of our builds. Put on one zero, their energies agreed within 0.13 meV per atom in nine of ten, but about one magnetic run in fifty ended in another state."}, "notes": ["The values with spin–orbit coupling rest on a further run, with no atom moved. All the others leave it out.", "The hull is built from a list of measured and predicted phases of these elements, in the same method. Most of those were relaxed by a learned potential and then loosely by DFT, which in a few left the potential's cell as it was.", "In our tests the cohesive energies of 22 transition metals missed by 0.4 eV per atom on average, and a compound carries its elements' errors in proportion.", "A label such as Mo1 counts that element's sites, in the structure's order.", "The formation energy is relative to bcc K, bcc Mo, rhombohedral Sb and O₂ molecules.", "Our list of phases has no other structure of this formula, so none was compared.", "The gap in r²SCAN is typically 20 to 30% too narrow, by our tests."], "values": {"formation_energy_eV_per_atom": -2.034, "energy_above_hull_meV_per_atom": 0, "cohesive_energy_eV_per_atom": 5.15, "band_gap_eV": 2.62, "gap_is_direct": false, "least_direct_gap_eV": 2.67, "density_g_per_cm3": 4.29, "volume_Å3_per_atom": 15.51, "magnetic_order": "none", "formation_energy_with_spin_orbit_eV_per_atom": -2.03, "band_gap_with_spin_orbit_eV": 2.61, "least_direct_gap_with_spin_orbit_eV": 2.66, "dimensions_of_bonding": 3, "is_polar": false, "nearest_neighbours_Å": {"Mo–O": 1.71, "Sb–O": 2.0, "K–O": 2.7}, "neighbours": {"K": "9 O (6 at 2.70 to 2.82 and 3 at 3.29 to 3.58 Å) [3 more O at 4.09 to 4.20 Å]", "Mo1": "4 O at 1.71 to 1.86 Å [MoO₄ tetrahedron, angles 104 to 117°]", "Mo2": "6 O (5 at 1.71 to 2.06 and 1 at 2.48 Å) [MoO₆ octahedron, uneven bonds, angles 73 to 106°]", "Sb": "5 O (4 at 2.00 to 2.27 and 1 at 2.73 Å) [1 more O at 2.94 Å]", "O1": "1 Mo at 1.72 Å and 1 K at 2.70 Å", "O2": "2 Mo at 2.00 and 2.06 Å (107° apart) and 1 Sb at 2.27 Å", "O3": "1 Mo at 1.86 Å, 1 Sb at 2.00 Å (Mo–O–Sb 134°) and 1 K at 2.77 Å", "O4": "1 Mo at 1.71 Å and 2 K at 2.74 and 2.82 Å", "O5": "1 Mo at 1.84 Å and 2 Sb at 2.17 and 2.73 Å", "O6": "2 Mo at 1.77 and 2.48 Å (104° apart) and 1 K at 2.78 Å", "O7": "1 Mo at 1.88 Å, 1 Sb at 2.01 Å (Mo–O–Sb 136°) and 1 K at 3.47 Å", "O8": "1 Mo at 1.71 Å and 2 K at 2.75 and 3.29 Å"}, "shortest_distances_of_other_pairs_Å": {"Mo–Mo": 3.26, "Mo–Sb": 3.51, "K–Mo": 3.7}, "lowest_mixture_of_other_formulas": [{"formula": "KMo6O17", "space_group": "P-3m1", "share_of_atoms": 0.4, "formation_energy_eV_per_atom": -2.156, "structure_is_by_analogy": true}, {"formula": "KMoSbO5", "space_group": "P2_1/c", "share_of_atoms": 0.267, "formation_energy_eV_per_atom": -1.992, "structure_is_from": "the Materials Project"}, {"formula": "K2Mo2O7", "space_group": "P-1", "share_of_atoms": 0.183, "formation_energy_eV_per_atom": -2.25, "structure_is_from": "the Materials Project"}, {"formula": "SbO2", "space_group": "C2/c", "share_of_atoms": 0.15, "formation_energy_eV_per_atom": -1.499, "structure_is_from": "the Materials Project"}], "energy_above_that_mixture_meV_per_atom": -4}, "structure": {"cell": {"a": 4.989, "b": 7.675, "c": 10.357, "alpha": 91.66, "beta": 100.3, "gamma": 106.81}, "sites": [["K", "2i", 0.0694, 0.4634, 0.1927], ["Mo", "2i", 0.1467, 0.2558, 0.5729], ["Mo", "2i", 0.2894, 0.1366, 0.9642], ["Sb", "2i", 0.4372, 0.0218, 0.3015], ["O", "2i", 0.0066, 0.3043, 0.4187], ["O", "2i", 0.1223, 0.0197, 0.1135], ["O", "2i", 0.1335, 0.7957, 0.3255], ["O", "2i", 0.2316, 0.3447, 0.9754], ["O", "2i", 0.3055, 0.0748, 0.5411], ["O", "2i", 0.3703, 0.8348, 0.9368], ["O", "2i", 0.3864, 0.1313, 0.7971], ["O", "2i", 0.3985, 0.4517, 0.6475]], "relaxed_in": "r²SCAN", "before_relaxation": {"source": "a calculated one from the Materials Project", "space_group": "P-1", "cell": {"a": 5.104, "b": 7.558, "c": 10.44, "alpha": 90.51, "beta": 100.56, "gamma": 107.65}, "sites": [["K", "2i", 0.0968, 0.4637, 0.1883], ["Mo", "2i", 0.1425, 0.2556, 0.5734], ["Mo", "2i", 0.2879, 0.1354, 0.96], ["Sb", "2i", 0.448, 0.03, 0.308], ["O", "2i", 0.0054, 0.3098, 0.4177], ["O", "2i", 0.1282, 0.0312, 0.1148], ["O", "2i", 0.1409, 0.7919, 0.326], ["O", "2i", 0.2343, 0.3517, 0.9615], ["O", "2i", 0.3036, 0.0725, 0.5336], ["O", "2i", 0.3641, 0.8258, 0.9466], ["O", "2i", 0.3657, 0.1211, 0.7869], ["O", "2i", 0.397, 0.4594, 0.6454]]}}, "notes_on_the_results": {"notes": ["DFT reaches this structure both by itself and after a learned potential has taken the relaxation's first steps. No distortion of lower symmetry was looked for, except any that an order of spins or orbitals brings, so the crystal may be unstable against one.", "Through its 4 O, Mo1 shares corners with 3 Sb. Through its 6 O, Mo2 shares edges with 2 Mo, and corners with 3 Sb. Through its 5 O, Sb shares an edge with 1 Sb, and corners with 6 Mo. That count leaves out K.", "The relaxed crystal is itself among the listed phases, one from the Materials Project, and the Materials Project or the COD lists a sample in its space group.", "No moments survive from a start with parallel spins.", "The band gap is indirect, from the zone-boundary point k = (0.5, 0, −0.5) to a point near k = (−0.3, 0.58, 0.29). The least direct gap lies at a point near k = (0.36, 0.07, −0.34). Here k is in the reciprocal axes of the conventional cell."]}, "run_times": {"relaxation_and_ground_state": ["The learned potential PET-MAD, first guess at the structure, which DFT may not use (24 atoms): 12 s on 4 vCPUs (AMD EPYC).", "r²SCAN single point, 3 runs (24 atoms): from 12 s (24 k-points, spin-polarised) to 16 s (112 k-points) on 16 vCPUs (AMD EPYC), summing to 42 s.", "r²SCAN single point (24 atoms, 24 k-points): 15 s on 4 vCPUs (AMD EPYC).", "r²SCAN relaxation, 2 runs (24 atoms, 24 k-points): 14 s (8 steps) and 15 s (7 steps) on 16 vCPUs (AMD EPYC).", "r²SCAN single point with band energies, 3 runs (24 atoms, 24 k-points): from 11 s (bands at 60 k-points) to 19 s (bands at 92 k-points) on 16 vCPUs (AMD EPYC), summing to 46 s.", "r²SCAN+SOC single point with band energies (24 atoms, 24 k-points, bands at 15 k-points): 24 s on 16 vCPUs (AMD EPYC).", "Together these used 39 vCPU-minutes."]}}